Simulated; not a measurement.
{"formula": "Zr3Au", "space_group": "Pm-3n", "property": "relaxed structure and ground state", "method": {"name": "PBE", "program": "dft", "in_general": "The crystal is relaxed with density functional theory in a plane-wave PAW code, using PBE, a GGA functional, with spin. DFT starts from a learned potential's guess (PET-MAD or PET-OMat) where that lies near the starting structure, and from the starting structure too where the guess goes far. A few collinear magnetic orders are tried wherever a moment survives, and the relaxation keeps the starting symmetry unless such an order lowers it. All this is at 0 K, for perfectly ordered crystals, without zero-point energy, spin–orbit coupling, a Hubbard U or long-range dispersion forces."}, "values": {"volume_Å3_per_atom": 21.05, "density_g_per_cm3": 9.28, "formation_energy_eV_per_atom": -0.364, "band_gap_eV": 0.0, "magnetic_order": "none"}, "structure": {"cell": {"a": 5.522}, "sites": [["Zr", "6c", 0.25, 0, 0.5], ["Au", "2a", 0, 0, 0]], "relaxed_in": "PBE", "starting_structure": "a measured one from the Crystallography Open Database", "before_relaxation": {"space_group": "Pm-3n", "cell": {"a": 5.486}, "sites": [["Zr", "6c", 0.25, 0, 0.5], ["Au", "2a", 0, 0, 0]]}}, "measured": ["Measured at an unlisted temperature: a = 5.486 Å (Zeitschrift für Metallkunde 53, 433, 1962; COD 1510331). The relaxed volume is 2.0% larger."], "notes_on_the_results": {"notes": ["Relaxed Zr₃Au: space group Pm-3n, 8 atoms in the primitive cell, 21.05 Å³ per atom, 9.28 g/cm³", "Neighbours: Zr has 10 Zr (2 at 2.76 and 8 at 3.38 Å) and 4 Au at 3.09 Å. Au has 12 Zr at 3.09 Å [icosahedron].", "Formation energy: −0.364 eV per atom, from hcp Zr (space group P6_3/mmc) and fcc Au (space group Fm-3m).", "Magnetism: no moments. No lower state came from starting with parallel or opposed spins.", "Band gap (PBE): none, so it is a metal. The density of states at the Fermi level, averaged over about 0.1 eV, is 1.08 per eV per atom."]}, "run_times": {"this_calculation": ["PBE single point, 14 runs: from 5 s (8 atoms, 256 k-points, light settings) to 37 s (16 atoms, 128 k-points, spin-polarised, light settings) on 4 vCPUs, summing to 3.5 min.", "PBE single point, 2 runs (16 atoms, 128 k-points, spin-polarised, light settings): 7 to 11 s each on 16 vCPUs.", "PBE relaxation (8 atoms, 256 k-points, 4 steps): 10 s on 4 vCPUs (Intel Xeon).", "PBE single point with band energies (8 atoms, 256 k-points, bands at 68 k-points): 21 s on 4 vCPUs (Intel Xeon).", "Together these used 21 vCPU-minutes."]}}